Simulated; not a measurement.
{"material": "amorphous Si₅₄B₄₆ at 2.267 g/cm³", "family": "covalent amorphous films", "design": {"base": "B", "second": "Si", "second_percent": 54, "third": null, "third_percent": 0, "fourth": null, "fourth_percent": 0, "packing": 96}, "nominal_atomic_percent": {"B": 46.0, "Si": 54.0}, "method": "One cell of this glass, which learned potentials quenched from the melt and DFT then relaxed. One cell's values scatter about the glass's. Springs hindered gas molecules from forming while it was hot, and where there is Si they also hinder any O from bonding to C or H. The density is an input. So fast a quench leaves far more dangling bonds than a real film has, and the composition may really crystallise or unmix. VASP then calculated the cells in r²SCAN+rVV10 at one k-point, without spin. A cell counts as relaxed if no force is over 0.15 eV/Å. A learned potential proposes how the ions follow a strain or a field, and directions in which it slides are pinned. That can leave one cell's modulus a fifth too high. The moduli are Voigt's averages, an upper bound. Neighbours are counted within 0.4 Å of the sum of their covalent radii but not across four-membered rings, and their means are over the atoms other than hydrogen. The mean bond length averages each kind of bond's median, and leaves out bonds to hydrogen. The formation energy is from the elements' crystals and molecules, whose runs had their own cutoff and k-meshes, with no correction. The electrons' responses are plain r²SCAN's. The spectrum is of independent electrons on a finer mesh, with the empty bands raised by HSE06's shift. The index is at 633 nm, from ε∞ in a finite field, with that spectrum's dispersion. A defect's absorption can pull a cell's index below √ε∞.", "check_against_measurements": {"summary": "Against measurements on deposited films, at their measured densities, this method's mean error, and its root-mean-square error in a change, were: Young's modulus 15% high and 31% (9 cases, and 4 with no value); index 31% high and 76% (10 cases, and 7 with no value); dielectric constant κ 4% low and 23% (13 cases, and 1 with no value). Over amorphous materials of all sorts, they were 1% high and 2% for 50 bond lengths, and 1% high and 13% for 53 coordination numbers. The index did no better than predicting no change. No formation energy or thermal conductivity was compared.", "properties": {"Young's modulus": {"bar": "missed, with an error in a change of 31%, against a bar of 22% and 143% for predicting no change", "least_change_taken_as_resolved": "37%"}, "dielectric constant κ": {"bar": "missed, with an error in a change of 23%, against a bar of 15% and 40% for predicting no change", "least_change_taken_as_resolved": "27%"}, "mean bond length": {"bar": "missed, with an error in a change of 2.7% among films, against a bar of 2% and 22% for predicting no change", "least_change_taken_as_resolved": "4%"}, "mean coordination number": {"bar": "missed, with an error in a change of 13% (15% among films), against a bar of 10% and 69% for predicting no change", "least_change_taken_as_resolved": "17%"}}, "failed": {"refractive index": "an error in a change of 76%, against a bar of 3.5% and 18% for predicting no change"}}, "atoms_in_the_cell": {"B": 46, "Si": 54}, "density_g_per_cm3": 2.267, "youngs_modulus_gpa": 138.719, "mean_coordination": 4.78, "mean_bond_length_angstrom": 2.065, "formation_energy_ev_per_atom": 0.296, "pressure_gpa": -3.742, "bulk_modulus_gpa": 88.171, "shear_modulus_gpa": 56.035, "hse06_gap_between_levels_at_gamma_ev": 0.225, "failures": ["It gave no response to a field. Its gap in r²SCAN is under 0.25 eV, which is too narrow for a finite field."], "structure_from_the_learned_potential": {"cubic_cell_side_angstrom": 11.383, "positions_angstrom": {"B": [[8.124, 3.308, 7.285], [7.866, 5.513, 0.267], [0.007, 2.827, 2.242], [10.151, 2.052, 3.321], [0.95, 4.029, 3.182], [11.008, 11.012, 10.972], [9.193, 9.358, 1.05], [6.534, 6.053, 1.202], [9.938, 11.043, 9.553], [2.77, 9.836, 9.247], [1.551, 5.279, 2.077], [8.192, 5.644, 9.941], [8.284, 11.057, 0.618], [8.869, 2.364, 6.052], [9.882, 5.801, 9.344], [8.754, 2.036, 4.308], [8.282, 3.955, 1.025], [9.494, 8.353, 10.962], [5.494, 10.733, 9.461], [3.471, 8.272, 9.596], [2.669, 9.035, 10.932], [7.825, 1.066, 5.511], [3.135, 2.872, 1.378], [8.428, 8.43, 8.118], [10.249, 2.486, 5.049], [3.037, 4.74, 1.086], [2.85, 3.6, 11.158], [9.5, 0.583, 11.041], [11.361, 4.543, 1.699], [10.841, 9.424, 0.471], [7.605, 1.662, 7.103], [4.147, 8.03, 11.241], [9.351, 6.596, 10.917], [1.827, 2.488, 2.614], [1.271, 2.078, 1.031], [11.328, 3.207, 0.505], [1.307, 2.793, 10.808], [2.927, 10.821, 10.72], [8.31, 11.117, 10.081], [4.598, 11.381, 10.881], [2.708, 4.045, 2.705], [3.865, 11.179, 9.301], [7.781, 3.987, 10.734], [8.947, 9.495, 9.395], [4.436, 9.568, 8.574], [10.04, 10.909, 1.058]], "Si": [[11.053, 7.964, 4.094], [9.569, 2.68, 11.024], [10.357, 10.217, 4.644], [1.158, 2.156, 8.863], [3.432, 1.578, 8.534], [1.357, 0.541, 11.202], [4.178, 9.879, 0.762], [1.966, 0.31, 5.728], [2.396, 6.87, 8.667], [2.814, 10.057, 2.669], [5.785, 1.395, 5.083], [0.477, 5.531, 9.22], [7.026, 4.589, 6.143], [10.769, 0.179, 2.814], [7.732, 2.762, 2.608], [1.18, 4.838, 11.36], [0.601, 8.152, 7.858], [4.936, 1.646, 0.64], [7.84, 6.61, 5.165], [7.57, 6.559, 2.844], [11.035, 0.805, 5.908], [6.076, 3.58, 4.202], [7.098, 7.032, 8.861], [6.258, 2.686, 10.309], [5.033, 8.725, 6.672], [5.667, 8.551, 10.03], [4.476, 6.357, 1.076], [5.656, 6.368, 7.151], [4.173, 3.507, 9.642], [11.317, 4.176, 5.063], [8.063, 10.504, 4.999], [10.158, 6.261, 5.483], [3.86, 5.173, 8.002], [9.91, 7.076, 7.706], [7.663, 9.37, 11.007], [7.425, 8.737, 6.413], [6.843, 0.696, 1.78], [1.704, 0.586, 3.367], [9.67, 5.676, 1.428], [4.413, 9.148, 4.269], [9.31, 7.984, 2.498], [9.047, 3.933, 8.977], [11.101, 0.446, 8.165], [6.124, 10.807, 3.69], [3.928, 7.02, 3.325], [1.466, 10.291, 7.698], [0.989, 4.031, 7.292], [10.952, 9.249, 9.789], [3.757, 1.728, 6.276], [3.979, 4.757, 4.088], [3.13, 3.992, 6.164], [1.609, 7.182, 2.747], [6.935, 0.736, 8.977], [1.322, 8.785, 1.063]]}}, "structure_relaxed_by_dft": {"cubic_cell_side_angstrom": 11.383, "positions_angstrom": {"B": [[8.104, 3.27, 7.225], [7.796, 5.416, 0.295], [0.032, 2.862, 2.229], [10.246, 2.101, 3.315], [0.982, 4.032, 3.16], [11.018, 10.998, 10.986], [9.132, 9.487, 1.118], [6.561, 6.099, 1.25], [9.974, 11.0, 9.535], [2.78, 9.784, 9.27], [1.558, 5.309, 2.091], [8.134, 5.627, 9.964], [8.278, 11.102, 0.571], [8.89, 2.259, 6.017], [9.834, 5.784, 9.418], [8.818, 1.994, 4.239], [8.319, 3.842, 0.97], [9.455, 8.332, 11.07], [5.49, 10.785, 9.416], [3.476, 8.227, 9.64], [2.671, 9.023, 10.962], [7.867, 0.982, 5.434], [3.151, 2.912, 1.358], [8.438, 8.383, 8.105], [10.277, 2.522, 5.057], [3.089, 4.768, 1.085], [2.817, 3.647, 11.117], [9.521, 0.598, 10.992], [11.365, 4.565, 1.715], [10.812, 9.436, 0.534], [7.605, 1.57, 7.041], [4.154, 8.009, 11.279], [9.307, 6.552, 11.019], [1.867, 2.513, 2.581], [1.35, 2.137, 0.971], [11.33, 3.228, 0.487], [1.281, 2.926, 10.762], [2.941, 10.797, 10.737], [8.33, 11.125, 10.03], [4.591, 0.029, 10.862], [2.734, 4.079, 2.698], [3.83, 11.169, 9.303], [7.773, 3.918, 10.689], [8.95, 9.452, 9.406], [4.486, 9.554, 8.594], [10.032, 10.991, 1.041]], "Si": [[11.025, 7.999, 4.084], [9.58, 2.673, 11.021], [10.454, 10.244, 4.646], [1.148, 2.158, 8.87], [3.417, 1.552, 8.499], [1.376, 0.491, 11.271], [4.225, 9.857, 0.738], [1.943, 0.287, 5.667], [2.432, 6.819, 8.691], [2.86, 10.089, 2.645], [5.786, 1.383, 5.108], [0.429, 5.588, 9.26], [7.016, 4.59, 6.105], [10.78, 0.215, 2.803], [7.724, 2.734, 2.587], [1.196, 4.948, 0.031], [0.599, 8.143, 7.946], [4.915, 1.681, 0.613], [7.893, 6.551, 5.126], [7.81, 6.644, 2.787], [11.053, 0.859, 5.947], [6.063, 3.567, 4.199], [7.078, 6.966, 8.842], [6.259, 2.634, 10.253], [5.055, 8.679, 6.684], [5.699, 8.495, 10.036], [4.505, 6.368, 1.126], [5.612, 6.302, 7.155], [4.168, 3.487, 9.625], [11.36, 4.217, 5.035], [8.073, 10.311, 4.855], [10.193, 6.279, 5.485], [3.814, 5.116, 7.979], [9.936, 7.067, 7.704], [7.667, 9.402, 10.998], [7.447, 8.658, 6.381], [6.822, 0.712, 1.746], [1.714, 0.604, 3.307], [9.562, 5.537, 1.506], [4.409, 9.146, 4.299], [8.995, 8.651, 2.906], [9.021, 3.928, 8.95], [11.15, 0.406, 8.166], [6.054, 10.845, 3.651], [3.886, 7.035, 3.358], [1.494, 10.247, 7.66], [0.885, 4.032, 7.339], [10.933, 9.196, 9.867], [3.726, 1.71, 6.245], [3.971, 4.778, 4.121], [3.005, 3.965, 6.12], [1.569, 7.201, 2.766], [6.954, 0.723, 8.914], [1.313, 8.795, 1.11]]}}, "run_times": ["melt and quenches on learned NEPs in LAMMPS, and an anneal on PET-MAD-S 1.6, 6 runs (100 atoms): 2,194 to 4,531 s each on 4 vCPUs (AMD EPYC, Intel Xeon).", "r²SCAN+rVV10 relaxation in VASP, 6 runs (100 atoms): 319 to 871 s each on 16 vCPUs (AMD EPYC, Intel Xeon).", "r²SCAN response to a field in VASP, with no result, 3 runs: 39 to 54 s each on 16 vCPUs (AMD EPYC, Intel Xeon).", "r²SCAN+rVV10 elastic constants in VASP, 6 runs (100 atoms): 568 to 1,087 s each on 16 vCPUs (AMD EPYC).", "HSE06 levels in VASP, 4 runs (100 atoms): 44 to 87 s each on 16 vCPUs (AMD EPYC, Intel Xeon).", "r²SCAN optical spectrum in VASP, 4 runs (100 atoms): 339 to 391 s each on 16 vCPUs (AMD EPYC).", "r²SCAN response to a field in VASP (100 atoms): 1,784 s on 16 vCPUs (AMD EPYC).", "r²SCAN+rVV10 force constants in VASP (100 atoms): 391 s on 16 vCPUs (AMD EPYC)."]}